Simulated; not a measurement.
{"material": "amorphous SiO₂/largely crystalline HfO₂ with an oxide layer of 75% Sn and 25% Tm", "family": "dipole layers between amorphous silica and largely crystalline hafnia", "design": {"dopant": "Sn", "codopant": "Tm", "share": 25}, "added_cations_1e14_per_cm2": {"Sn": 5.44, "Tm": 1.81}, "method": "Learned potentials made this structure. NEP89 quenched the two films, and PET-MAD relaxed them, and then, with every mass set to 25 u, melted the middle of the stack at 5000 K, held it at 3200 K for 4.5 ps, cooled it to 1400 K in 9 ps and then to 100 K, and relaxed it. r²SCAN in our DFT code at 500 eV (PAW, Γ point, dipole correction) then relaxed it for up to 12 steps, towards 0.12 eV/Å. Atoms tagged 0 stayed where the potentials put them, and those tagged 2 moved as one body. The undoped stacks' and crystalline oxides' values were calculated beforehand in our DFT code, with the same PAW files. A threshold shift is the vacuum step of a blank, which is the same stack with a layer of HfO₂, less this stack's. The learned potential is poor for open 4f shells, so it melted Lu in place of Tm, and only the DFT relaxation tells the two apart. There Tm is trivalent, with its 4f electrons held in the core, so their levels are left out of the gap.", "check_against_measurements": "This method missed its check: for six elements, differences between mean shifts were 0.32 V off, where 0.25 was allowed and predicting no change gives 0.44. That supports a large change's direction, and not its size. The other quantities are unchecked. No measured shift was compared for Sn. No measured shift was compared for Tm.", "limits": "There is no silicon channel, gate metal or fixed charge, and the layer was put at the interface by hand. The potentials have no explicit long-range electrostatics. PET-MAD's energies favour large dipoles more than r²SCAN's do, so it probably exaggerates differences between layers. The slab's free faces can set its gap. The melt's height is fixed by an assumed volume for each oxide, which the added thickness mostly repeats.", "note": "This is one small glass. Its step scatters from glass to glass by 0.6 to 1.2 V, depending on the layer, so only the mean of many is a prediction. A state's shares are as our DFT code divides it among the atoms, and another division would give other shares.", "caution": "Some of these results are doubtful; see the notes after them.", "zero_of_the_shifts": "The blank only adds HfO₂ to HfO₂, which should shift nothing, yet its vacuum step lies 0.26 ± 0.05 V from that of the stack with no layer, for an unknown cause. So the zero of these shifts is unsure by about that much, and those from the blank were mostly more negative than the measured ones. This layer's mean shift is negative from the blank and positive from the stack with no layer, so the calculation doesn't show which way it moves a threshold.", "threshold_shift_of_all_cells_V": {"mean": -0.07, "standard_error": 0.075, "cells": 117, "mean_from_the_stack_with_no_layer": 0.19}, "left_out_of_the_mean_because": "the gap was under 0.2 eV", "r2SCAN": {"vacuum_step_hafnia_less_silica_eV": -3.463, "slab_gap_eV": 0.028, "highest_filled_state_shares": {"O": 0.95, "Si": 0.04, "Hf": 0.0, "Sn": 0.0, "Tm": 0.0}, "lowest_empty_state_shares": {"O": 0.6, "Si": 0.02, "Hf": 0.06, "Sn": 0.33, "Tm": 0.0}, "threshold_shift_V": 2.695, "largest_force_left_eV_per_angstrom": 0.044, "dopants": {"Sn": {"effective_coordination_number": 5.29, "oxygen_bond_angstrom": 2.075, "share_of_its_oxygens_on_Si": 0.23, "share_of_its_oxygens_on_Hf": 0.68}, "Tm": {"effective_coordination_number": 5.32, "oxygen_bond_angstrom": 2.22, "share_of_its_oxygens_on_Si": 0.7, "share_of_its_oxygens_on_Hf": 0.5}}, "Si_O_Si_bridges": 43, "oxygens_on_one_Si": 10, "O_O_bonds": 0}, "structure_from_the_learned_potentials": {"cell_angstrom": [10.5, 10.5, 29.0], "elements": "O Si Si O O Si Si O O Si O O O O O O Si Si O O O O O Si O O O O O Si O O Si Si Si O O O O O Si O Si O O Si O Si O O O O O O Si Si Si O Si O Si O O O O O Si Si Si O O O O O Hf O O O O O Hf O Hf O Hf O O O O Hf O O O O O Hf O Hf Hf O Hf O O Hf Hf O O O O Hf O O Hf O O Hf Hf O Hf Hf O Hf Hf O O O Hf O O O O Hf O Hf O O Hf Hf O O O O O O O Sn O O Sn O Sn O O O Tm Sn O O Sn O Tm O O O O Sn O", "tags": "10001001011011011111001100001111101001110010110010011001110010110010011122221221212122121122222112222121121211221221121211111121211221122211111111111111111111111111111", "positions_angstrom": [[4.511, 1.96, 16.066], [0.858, 0.258, 6.438], [0.683, 7.931, 6.09], [0.767, 7.976, 7.72], [8.956, 2.944, 13.1], [5.648, 7.048, 6.344], [1.409, 3.101, 6.503], [2.59, 4.622, 12.351], [6.904, 7.275, 5.292], [4.566, 9.788, 12.631], [0.343, 9.33, 11.965], [8.52, 2.298, 7.965], [4.108, 7.652, 15.423], [5.638, 0.046, 11.684], [2.857, 6.079, 7.81], [3.027, 9.972, 12.148], [0.072, 6.546, 14.228], [8.69, 1.944, 14.329], [9.128, 7.569, 11.08], [1.932, 8.811, 10.008], [10.346, 3.455, 6.244], [1.143, 9.414, 5.556], [4.828, 5.65, 12.098], [9.522, 9.139, 11.004], [4.306, 6.373, 5.688], [8.108, 4.556, 6.744], [7.948, 8.412, 7.377], [8.141, 2.042, 5.492], [8.195, 10.066, 11.271], [7.66, 2.585, 9.29], [8.376, 5.088, 11.575], [1.613, 5.892, 10.234], [5.119, 7.038, 11.24], [8.178, 8.204, 5.756], [6.785, 10.48, 10.547], [1.36, 10.481, 7.96], [1.685, 6.778, 5.562], [4.698, 2.973, 12.077], [4.957, 8.168, 12.45], [2.383, 7.501, 12.375], [8.206, 0.493, 6.046], [6.148, 6.028, 7.492], [9.192, 3.68, 11.66], [6.993, 0.261, 7.14], [9.46, 7.699, 14.158], [1.909, 8.853, 11.651], [1.627, 2.932, 8.09], [8.802, 3.104, 6.569], [9.96, 9.486, 9.492], [5.395, 8.51, 7.074], [6.852, 3.969, 8.995], [8.665, 2.696, 10.535], [4.084, 7.053, 9.998], [9.749, 0.4, 6.56], [2.838, 5.842, 6.216], [4.024, 4.271, 11.524], [8.146, 6.388, 10.62], [6.405, 9.385, 9.4], [6.639, 9.308, 7.809], [1.596, 1.596, 5.87], [1.195, 5.159, 11.627], [2.412, 4.269, 5.93], [6.637, 6.948, 10.786], [6.709, 1.381, 9.759], [9.667, 7.594, 5.566], [8.064, 9.692, 5.051], [3.042, 5.896, 9.402], [0.899, 9.18, 8.811], [7.376, 5.182, 8.061], [8.36, 6.021, 9.054], [0.261, 3.88, 11.34], [3.772, 4.512, 9.947], [4.479, 6.672, 22.138], [4.149, 8.421, 23.949], [3.0, 10.172, 23.523], [6.958, 4.922, 23.902], [0.339, 1.662, 20.384], [9.402, 8.424, 23.946], [7.001, 10.175, 21.943], [1.063, 2.977, 18.359], [0.337, 1.422, 22.416], [9.315, 0.099, 16.929], [5.594, 4.921, 22.424], [3.066, 8.146, 19.774], [3.004, 3.171, 23.52], [1.706, 4.927, 23.899], [8.182, 9.415, 19.377], [7.006, 6.666, 21.941], [9.157, 7.888, 16.85], [6.349, 10.01, 19.403], [4.477, 3.172, 22.13], [4.475, 10.174, 22.138], [9.728, 6.675, 22.133], [1.704, 1.422, 23.889], [9.401, 4.927, 23.949], [9.821, 8.865, 18.51], [2.93, 5.422, 19.742], [8.257, 6.672, 23.526], [5.592, 1.424, 22.428], [9.399, 1.418, 23.944], [8.255, 3.173, 23.531], [1.416, 2.14, 15.613], [1.751, 3.176, 21.936], [2.5, 3.114, 19.799], [2.236, 8.113, 16.263], [7.007, 3.172, 21.945], [9.572, 4.391, 17.68], [9.727, 3.176, 22.141], [5.742, 5.181, 20.269], [7.757, 1.97, 17.027], [9.721, 10.172, 22.128], [6.96, 8.422, 23.895], [9.837, 3.212, 19.612], [1.751, 10.169, 21.936], [1.756, 6.671, 21.936], [6.345, 3.244, 19.552], [4.494, 6.662, 19.442], [4.146, 1.426, 23.948], [4.314, 3.968, 16.762], [3.003, 6.671, 23.524], [5.194, 8.9, 17.786], [2.177, 9.971, 19.944], [1.288, 6.655, 19.75], [9.13, 0.4, 14.129], [0.49, 4.801, 20.318], [5.781, 8.203, 20.273], [0.342, 4.926, 22.422], [1.347, 7.365, 17.852], [1.708, 8.424, 23.893], [3.044, 1.214, 19.88], [0.539, 8.59, 20.299], [8.255, 10.171, 23.525], [6.957, 1.426, 23.904], [7.814, 6.396, 20.02], [4.292, 3.337, 18.851], [4.148, 4.918, 23.943], [0.341, 8.425, 22.418], [5.589, 8.423, 22.424], [8.167, 4.487, 19.978], [5.88, 1.357, 20.24], [7.134, 6.653, 18.194], [9.608, 6.891, 19.264], [9.308, 2.607, 15.73], [0.958, 10.188, 18.354], [6.411, 0.58, 17.561], [0.975, 0.503, 16.51], [4.596, 4.392, 14.81], [1.583, 6.852, 14.828], [8.908, 9.262, 15.3], [7.117, 1.96, 14.849], [5.888, 7.398, 16.508], [4.74, 0.047, 14.091], [0.68, 9.268, 15.594], [6.52, 3.492, 17.509], [3.503, 6.303, 13.809], [8.619, 5.934, 16.802], [8.22, 2.128, 18.961], [4.651, 6.037, 17.546], [4.97, 10.419, 16.201], [2.966, 10.046, 16.54], [5.159, 2.436, 14.051], [0.316, 5.888, 12.785], [7.075, 6.083, 15.596], [10.08, 5.382, 15.344], [6.792, 9.094, 15.599], [0.621, 3.794, 16.435], [2.436, 4.567, 16.584]]}, "structure_after_r2SCAN": {"cell_angstrom": [10.5, 10.5, 29.0], "elements": "O Si Si O O Si Si O O Si O O O O O O Si Si O O O O O Si O O O O O Si O O Si Si Si O O O O O Si O Si O O Si O Si O O O O O O Si Si Si O Si O Si O O O O O Si Si Si O O O O O Hf O O O O O Hf O Hf O Hf O O O O Hf O O O O O Hf O Hf Hf O Hf O O Hf Hf O O O O Hf O O Hf O O Hf Hf O Hf Hf O Hf Hf O O O Hf O O O O Hf O Hf O O Hf Hf O O O O O O O Sn O O Sn O Sn O O O Tm Sn O O Sn O Tm O O O O Sn O", "tags": "10001001011011011111001100001111101001110010110010011001110010110010011122221221212122121122222112222121121211221221121211111121211221122211111111111111111111111111111", "positions_angstrom": [[4.348, 2.098, 15.996], [0.858, 0.258, 6.438], [0.683, 7.931, 6.09], [0.767, 7.976, 7.72], [8.926, 3.083, 13.095], [5.648, 7.048, 6.344], [1.409, 3.101, 6.503], [2.508, 4.667, 12.314], [6.904, 7.275, 5.292], [4.518, 9.829, 12.584], [0.309, 9.363, 11.955], [8.52, 2.298, 7.965], [3.912, 7.802, 15.343], [5.617, 0.057, 11.658], [2.857, 6.079, 7.81], [2.977, 10.012, 12.125], [-0.089, 6.652, 14.105], [8.589, 2.065, 14.275], [9.09, 7.606, 11.061], [1.928, 8.825, 10.002], [10.346, 3.455, 6.244], [1.143, 9.414, 5.556], [4.75, 5.685, 12.084], [9.497, 9.172, 10.981], [4.306, 6.373, 5.688], [8.108, 4.556, 6.744], [7.948, 8.412, 7.377], [8.141, 2.042, 5.492], [8.177, 10.099, 11.265], [7.647, 2.582, 9.274], [8.324, 5.13, 11.547], [1.568, 5.954, 10.195], [5.077, 7.07, 11.234], [8.178, 8.204, 5.756], [6.77, 10.49, 10.524], [1.36, 10.481, 7.96], [1.685, 6.778, 5.562], [4.598, 3.006, 12.006], [4.901, 8.203, 12.444], [2.326, 7.542, 12.346], [8.206, 0.493, 6.046], [6.148, 6.028, 7.492], [9.149, 3.735, 11.615], [6.993, 0.261, 7.14], [9.287, 7.792, 14.027], [1.865, 8.894, 11.626], [1.627, 2.932, 8.09], [8.802, 3.104, 6.569], [9.955, 9.499, 9.478], [5.395, 8.51, 7.074], [6.852, 3.969, 8.995], [8.61, 2.693, 10.556], [4.051, 7.092, 9.989], [9.749, 0.4, 6.56], [2.838, 5.842, 6.216], [3.942, 4.324, 11.486], [8.104, 6.434, 10.599], [6.414, 9.372, 9.402], [6.639, 9.308, 7.809], [1.596, 1.596, 5.87], [1.129, 5.211, 11.565], [2.412, 4.269, 5.93], [6.597, 6.975, 10.799], [6.682, 1.386, 9.739], [9.667, 7.594, 5.566], [8.064, 9.692, 5.051], [3.008, 5.94, 9.386], [0.899, 9.18, 8.811], [7.376, 5.182, 8.061], [8.341, 6.047, 9.046], [0.211, 3.927, 11.275], [3.718, 4.552, 9.917], [4.197, 6.912, 21.999], [3.867, 8.661, 23.81], [2.718, 10.412, 23.384], [6.676, 5.162, 23.764], [0.073, 1.903, 20.251], [9.12, 8.664, 23.807], [6.718, 10.415, 21.805], [0.864, 3.203, 18.239], [0.055, 1.662, 22.278], [9.084, 0.216, 16.827], [5.311, 5.161, 22.286], [2.805, 8.367, 19.675], [2.721, 3.411, 23.382], [1.424, 5.167, 23.76], [7.931, 9.533, 19.272], [6.724, 6.906, 21.803], [8.981, 8.019, 16.723], [6.127, 10.211, 19.31], [4.194, 3.412, 21.991], [4.193, 10.414, 22.0], [9.446, 6.915, 21.994], [1.422, 1.662, 23.75], [9.119, 5.167, 23.811], [9.584, 9.086, 18.352], [2.676, 5.646, 19.61], [7.974, 6.912, 23.387], [5.309, 1.664, 22.289], [9.117, 1.658, 23.806], [7.973, 3.413, 23.392], [1.246, 2.311, 15.474], [1.469, 3.416, 21.798], [2.27, 3.348, 19.686], [2.038, 8.277, 16.128], [6.725, 3.412, 21.806], [9.389, 4.585, 17.566], [9.445, 3.416, 22.002], [5.476, 5.415, 20.141], [7.549, 2.117, 16.935], [9.439, 10.412, 21.989], [6.678, 8.662, 23.756], [9.591, 3.468, 19.459], [1.469, 10.409, 21.797], [1.473, 6.911, 21.798], [6.11, 3.472, 19.43], [4.239, 6.889, 19.3], [3.864, 1.666, 23.81], [4.136, 4.113, 16.646], [2.721, 6.911, 23.385], [4.978, 9.049, 17.722], [1.925, 10.198, 19.807], [1.032, 6.887, 19.616], [9.023, 0.53, 14.05], [0.232, 5.036, 20.202], [5.531, 8.413, 20.165], [0.06, 5.166, 22.283], [1.132, 7.579, 17.726], [1.426, 8.664, 23.754], [2.789, 1.44, 19.8], [0.278, 8.832, 20.165], [7.972, 10.411, 23.386], [6.675, 1.666, 23.765], [7.581, 6.66, 19.878], [4.062, 3.539, 18.753], [3.866, 5.158, 23.805], [0.059, 8.665, 22.279], [5.307, 8.663, 22.286], [7.921, 4.741, 19.85], [5.641, 1.588, 20.118], [6.926, 6.856, 18.052], [9.389, 7.102, 19.148], [9.159, 2.72, 15.707], [0.722, 10.419, 18.227], [6.209, 0.729, 17.484], [0.785, 0.665, 16.351], [4.47, 4.498, 14.721], [1.39, 6.985, 14.748], [8.727, 9.368, 15.158], [7.006, 2.075, 14.772], [5.695, 7.559, 16.402], [4.652, 0.147, 14.022], [0.481, 9.428, 15.455], [6.304, 3.663, 17.392], [3.379, 6.352, 13.77], [8.41, 6.083, 16.643], [7.986, 2.344, 18.864], [4.448, 6.188, 17.436], [4.769, 10.555, 16.118], [2.758, 10.221, 16.43], [5.034, 2.509, 13.969], [0.238, 5.955, 12.701], [6.852, 6.226, 15.466], [9.888, 5.493, 15.212], [6.625, 9.221, 15.526], [0.444, 3.957, 16.305], [2.261, 4.734, 16.422]]}, "notes_on_the_results": {"known_limit": "Where our DFT code holds a lanthanide's 4f shell in the core, it uses pslibrary's PAW files with an added f projector. That projector was set by agreement with VASP, so a repeat in VASP isn't wholly independent. "}, "run_times": ["melt and quench of 2 cells with the learned potential PET-MAD, 64 runs (167 atoms): 2,134 to 5,450 s each on 4 vCPUs (AMD EPYC, Intel Xeon).", "r²SCAN relaxation in our DFT code, 127 runs (167 atoms): 148 to 1,973 s each on 16 vCPUs (AMD EPYC, Intel Xeon).", "HSE06 single point in our DFT code, 4 runs (167 atoms): 492 to 807 s each on 16 vCPUs (AMD EPYC)."]}